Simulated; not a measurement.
{"formula": "Y2Se2S", "space_group": "C2/m", "property": "orbital make-up of the electronic states", "method": {"name": "r²SCAN+rVV10, with Löwdin's projections of the states", "program": "our DFT code", "known_error": "In our tests on 61 crystals, our DFT code and VASP agreed within 0.05 eV on a centre and 1 point on a share nine times in ten, but another choice of orbitals often changes a share by 10 to 60% of itself, and typically moves a centre by 0.1 eV, or by 0.3 for an early metal's d and 0.7 for a metal's p."}, "notes": ["Our DFT code projects the states on free atoms' orbitals, made orthogonal by Löwdin's method, and our own script averages over energy, so counts and shares are approximate.", "A shell's centre is the mean energy of the middle 80% of its filled states, over all its element's atoms, and its marks are the means around their 10% and 90% points. Its count includes its share of the bonds, so a formally empty shell has one too.", "Energies are from the valence-band top, and states are counted down to −17 eV. A shell may have gaps between its marks, so its centre is a mean and needn't be a level. Weight in a distant band can pull a mark far out, and the centre too.", "The shares of the highest filled and the lowest empty state are means over any states that are degenerate with them. Those within 0.3 eV can differ, since a flatter band nearby can outweigh that state.", "The rest of the states lies in shells that aren't named, such as most elements' outer s, or in no orbital, as between the atoms. Most metals' empty p shells aren't projected on, so their neighbours' counts and shares take in part of that weight.", "The d shell of Y is wide enough to take in part of the neighbours' states, so its weight in the filled states can be too high.", "These states are calculated without spin–orbit coupling, which would split Se 4p.", "The remaining notes are on the crystal's structure and ground state.", "The gap in r²SCAN+rVV10 is typically 20 to 30% too narrow, by our tests."], "structure": {"cell": {"a": 12.86, "b": 5.709, "c": 8.277, "beta": 112.2}, "sites": [["Y", "4i", 0.0141, 0, 0.2811], ["Y", "4i", 0.3268, 0, 0.9033], ["Se", "4i", 0.1648, 0, 0.0754], ["Se", "4i", 0.4904, 0, 0.7583], ["S", "4i", 0.1523, 0, 0.6073]], "relaxed_in": "r²SCAN+rVV10", "starting_structure": "a calculated one from the Alexandria database"}, "values": {"filled_shells": {"Y 4d": {"electrons_per_atom": 1.8, "centre_eV": null, "lower_mark_eV": null, "upper_mark_eV": -0.9}, "Se 4p": {"electrons_per_atom": 4.7, "centre_eV": -1.85, "lower_mark_eV": -3.2, "upper_mark_eV": -0.5}, "S 3p": {"electrons_per_atom": 4.7, "centre_eV": -1.41, "lower_mark_eV": -2.6, "upper_mark_eV": -0.3}}, "shares_within_0.3_eV_of_the_valence_band_top_percent": {"Se 4p": 51, "S 3p": 41, "Y 4d": 6, "the rest": 2}, "shares_within_0.3_eV_of_the_conduction_band_bottom_percent": {"Y 4d": 84, "Se 4p": 9, "S 3p": 3, "the rest": 4}, "shares_of_the_highest_filled_state_percent": {"Se 4p": 73, "S 3p": 23, "Y 4d": 2, "the rest": 2}, "shares_of_the_lowest_empty_state_percent": {"Y 4d": 85, "Se 4p": 10, "S 3p": 2, "the rest": 3}}, "ground_state": {"method": "r²SCAN+rVV10", "program": "our DFT code", "energy_above_hull_meV_per_atom": 73, "magnetic_order": "none"}, "notes_on_the_results": {"notes": ["Part of Y 4d lies far down, among the s bands, which pull its lower mark down to −10.6 eV, and can pull its centre too, which comes out at −2.78 eV, so neither is given as a value.", "The remaining notes are on the crystal's structure and ground state.", "The crystal lies 73 meV per atom above another structure of this formula, one built by analogy with a form of Sm₂Se₂S, in space group Cmcm."]}, "run_times": {"this_property": ["Our DFT code, r²SCAN+rVV10 single point with density of states (10 atoms, 100 k-points, 968-point k-mesh for the density of states): 57 s on 16 vCPUs (Intel Xeon)."]}}